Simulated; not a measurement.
{"formula": "NiIrPt2", "space_group": "R3m", "property": "relaxed structure and formation energy", "method": {"name": "r²SCAN", "program": "dft", "known_error": "On magnetic metals in our tests, it missed measured formation enthalpies by 0.08 eV per atom and volumes by 2% on average. Its competing phases and elements may have used any of our builds. Put on one zero, their energies agreed within 0.13 meV per atom in nine of ten, but about one magnetic run in fifty ended in another state."}, "notes": ["A learned potential took the relaxation's first steps, and DFT finished it. No distortion of lower symmetry was looked for, except any that an order of spins or orbitals brings, so the crystal may be unstable against one.", "The values with spin–orbit coupling rest on a further run, with no atom moved and the spins started along c. All the others leave it out.", "The hull is built from a list of measured and predicted phases of these elements, in the same method. Most of those were relaxed by a learned potential and then loosely by DFT, which in a few left the potential's cell as it was.", "In our tests the cohesive energies of 22 transition metals missed by 0.4 eV per atom on average, and a compound carries its elements' errors in proportion.", "The states at the Fermi level are averaged over about 0.1 eV.", "A label such as Pt1 counts that element's sites, in the structure's order.", "The formation energy is relative to ferromagnetic fcc Ni, fcc Ir and fcc Pt.", "r²SCAN can give a metal moments that are too large, or that the real one lacks, and can choose the wrong order."], "values": {"formation_energy_eV_per_atom": -0.01, "energy_above_hull_meV_per_atom": 83, "cohesive_energy_eV_per_atom": 5.79, "band_gap_eV": 0.0, "states_at_fermi_level_per_eV_per_atom": 0.99, "unenhanced_sommerfeld_coefficient_mJ_per_K2_per_mol_of_atoms": 2.32, "density_g_per_cm3": 18.93, "volume_Å3_per_atom": 14.06, "magnetic_order": "antiferromagnetic", "kind_of_order_is_decided_in_this_method": true, "net_moment_μB_per_formula_unit": 0.0, "formation_energy_with_spin_orbit_eV_per_atom": -0.009, "band_gap_with_spin_orbit_eV": 0.0, "states_at_fermi_level_with_spin_orbit_per_eV_per_atom": 1.01, "dimensions_of_bonding": 3, "is_polar": true, "nearest_neighbours_Å": {"Ni–Ir": 2.54, "Ni–Pt": 2.61, "Pt–Pt": 2.72}, "neighbours": {"Ni": "3 Ir at 2.54 Å, 3 Pt at 2.61 Å and 6 Ni at 2.72 Å [cuboctahedron]", "Ir": "3 Ni at 2.54 Å, 6 Ir at 2.72 Å and 3 Pt at 2.79 Å [cuboctahedron]", "Pt1": "9 Pt (6 at 2.72 and 3 at 2.87 Å) and 3 Ir at 2.79 Å [cuboctahedron]", "Pt2": "3 Ni at 2.61 Å and 9 Pt (6 at 2.72 and 3 at 2.87 Å) [cuboctahedron]"}, "lowest_mixture_of_other_formulas": [{"formula": "NiPt2", "space_group": "I4/mmm", "share_of_atoms": 0.75, "formation_energy_eV_per_atom": -0.125, "structure_is_from": "Alexandria"}, {"formula": "Ir", "share_of_atoms": 0.25}], "energy_above_that_mixture_meV_per_atom": 83}, "structure": {"cell": {"a": 2.721, "c": 26.308}, "sites": [["Ni", "3a", 0, 0, 0], ["Ir", "3a", 0, 0, 0.2576], ["Pt", "3a", 0, 0, 0.5035], ["Pt", "3a", 0, 0, 0.7457]], "relaxed_in": "r²SCAN", "before_relaxation": {"source": "a calculated one from the Alexandria database", "space_group": "R3m", "cell": {"a": 2.742, "c": 26.379}, "sites": [["Ni", "3a", 0, 0, 0], ["Ir", "3a", 0, 0, 0.2586], ["Pt", "3a", 0, 0, 0.5043], ["Pt", "3a", 0, 0, 0.7463]]}}, "notes_on_the_results": {"notes": ["Another structure of this formula, one built by analogy with a form of CoNiPt₂, in space group P4/mmm, lies 30 meV per atom above the crystal."]}, "run_times": {"relaxation_and_ground_state": ["The learned potential PET-OMat, first guess at the structure, which DFT may not use (4 atoms): 11 s on 4 vCPUs (AMD EPYC).", "r²SCAN single point, 8 runs: from 5 s (4 atoms, 675 k-points, light settings) to 22 s (4 atoms, 1,600 k-points, spin-polarised, light settings) on 4 vCPUs (AMD EPYC), summing to 91 s.", "r²SCAN single point, 5 runs (spin-polarised): from 14 s (8 atoms, 392 k-points, light settings) to 48 s (16 atoms, 400 k-points, light settings) on 16 vCPUs (AMD EPYC), summing to 2.2 min.", "r²SCAN relaxation (4 atoms, 784 k-points, spin-polarised, 5 steps): 17 s on 4 vCPUs (AMD EPYC).", "r²SCAN relaxation, 2 runs (spin-polarised): 25 s (8 atoms, 1,728 k-points, 4 steps) and 35 s (4 atoms, 3,456 k-points, 5 steps) on 16 vCPUs (AMD EPYC).", "r²SCAN single point with band energies (8 atoms, 1,728 k-points, bands at 179 k-points, spin-polarised): 38 s on 16 vCPUs (AMD EPYC).", "r²SCAN single point with density of states (8 atoms, 196 k-points, 1,568-point k-mesh for the density of states, spin-polarised): 14 s on 16 vCPUs (AMD EPYC).", "r²SCAN+SOC single point with density of states (8 atoms, 196 k-points, 1,568-point k-mesh for the density of states): 29 s on 16 vCPUs (AMD EPYC).", "Together these used 81 vCPU-minutes."]}}